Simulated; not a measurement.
{"series": "Ions by the loss of Cl from TiMeClₙ, in the gas", "what_changes": "the number of Cl ligands, n", "about": "These values are gathered from the members' own records, and the series may have further members that aren't given here. A pair of members is compared in the methods that have both. The methods disagree on it if two put it in opposite orders, each by more than any stated margin, and it's otherwise too close to tell if one is within that margin. Signs are counted likewise. A percentage is null where the mean size is within the margin. Agreement between methods doesn't show that they're right.", "quantities": [{"quantity": "the threshold at 0 K of dissociative attachment, with the electron on what is lost, in eV", "methods_and_checks": ["A threshold is the least energy that an electron has to bring for the parts at rest, with no barrier or resonance calculated, and a negative one means that the step gives out energy. Single points in PySCF, in a triple-zeta basis with diffuse functions (quadruple zeta for CCSD(T)), on ωB97X-D3(BJ) structures, with a shared spin–orbit shift and, unless the value is vertical, zero-point energy. A member may never have been made. Each ion has the lowest form that any start reached. Other isomers weren't searched for, and may lie lower. Thresholds of attachment aren't checked against measurements."], "members": [{"member": "e⁻ + TiMeCl → TiMe + Cl⁻", "ωB97M-V": 1.39, "PBE0-D3(BJ)": 1.35, "r²SCAN-D4": 1.37, "B2GP-PLYP-D3(BJ)": 1.47, "CCSD(T)": 1.55}, {"member": "e⁻ + TiMeCl2 → TiMeCl + Cl⁻", "ωB97M-V": 1.14, "PBE0-D3(BJ)": 1.24, "r²SCAN-D4": 1.36, "B2GP-PLYP-D3(BJ)": 1.3, "CCSD(T)": 1.38}, {"member": "e⁻ + TiMeCl3 → TiMeCl2 + Cl⁻", "note": "ωB97M-V is 0.37 eV from CCSD(T) for this value, so the main value is unsure.", "ωB97M-V": 0.44, "PBE0-D3(BJ)": 0.64, "r²SCAN-D4": 0.91, "B2GP-PLYP-D3(BJ)": 0.82, "CCSD(T)": 0.81}], "agreement": {"margin": 0.05, "all methods": {"on_each_member's_sign": {"agree": 3, "disagree": 0}, "on_each_pair's_order": {"agree": 2, "disagree": 0, "too_close_to_tell": 1}}, "PBE0-D3(BJ) against ωB97M-V": {"on_each_member's_sign": {"agree": 3, "disagree": 0}, "on_each_pair's_order": {"agree": 3, "disagree": 0}, "mean_difference": 0.0867, "mean_absolute_difference_as_percent_of_the_mean_size": 11.4, "mean_absolute_difference_in_changes_between_members_as_percent_of_their_mean_size": 25.3}, "r²SCAN-D4 against ωB97M-V": {"on_each_member's_sign": {"agree": 3, "disagree": 0}, "on_each_pair's_order": {"agree": 2, "disagree": 0, "too_close_to_tell": 1}, "mean_difference": 0.223, "mean_absolute_difference_as_percent_of_the_mean_size": 23.9, "mean_absolute_difference_in_changes_between_members_as_percent_of_their_mean_size": 51.6}, "B2GP-PLYP-D3(BJ) against ωB97M-V": {"on_each_member's_sign": {"agree": 3, "disagree": 0}, "on_each_pair's_order": {"agree": 3, "disagree": 0}, "mean_difference": 0.207, "mean_absolute_difference_as_percent_of_the_mean_size": 20.9, "mean_absolute_difference_in_changes_between_members_as_percent_of_their_mean_size": 31.6}, "CCSD(T) against ωB97M-V": {"on_each_member's_sign": {"agree": 3, "disagree": 0}, "on_each_pair's_order": {"agree": 3, "disagree": 0}, "mean_difference": 0.257, "mean_absolute_difference_as_percent_of_the_mean_size": 25.9, "mean_absolute_difference_in_changes_between_members_as_percent_of_their_mean_size": 22.1}}}, {"quantity": "the threshold at 0 K of dissociative ionisation, in eV", "methods_and_checks": ["A threshold is the least energy that an electron has to bring for the parts at rest, with no barrier or resonance calculated, and a negative one means that the step gives out energy. Single points in PySCF, in a triple-zeta basis with diffuse functions (quadruple zeta for CCSD(T)), on ωB97X-D3(BJ) structures, with a shared spin–orbit shift and, unless the value is vertical, zero-point energy. A member may never have been made. Each ion has the lowest form that any start reached. Other isomers weren't searched for, and may lie lower. The check that follows covers only the members that are marked as within it. On 16 measured thresholds of dissociative ionisation (of halomethanes, three hydrides and three carbonyls), ωB97M-V is off by a mean of 0.25 eV (2.1%), which passes the limit of 3% that was set beforehand, as do its trends."], "members": [{"member": "e⁻ + TiMeCl → TiMe⁺ + Cl + 2 e⁻", "ωB97M-V": 11.24, "PBE0-D3(BJ)": 11.31, "r²SCAN-D4": 11.52, "B2GP-PLYP-D3(BJ)": 11.29, "CCSD(T)": 11.46}, {"member": "e⁻ + TiMeCl2 → TiMeCl⁺ + Cl + 2 e⁻", "ωB97M-V": 12.08, "PBE0-D3(BJ)": 12.08, "r²SCAN-D4": 12.19, "B2GP-PLYP-D3(BJ)": 12.17, "CCSD(T)": 12.26}, {"member": "e⁻ + TiMeCl3 → TiMeCl2⁺ + Cl + 2 e⁻", "ωB97M-V": 12.43, "PBE0-D3(BJ)": 12.4, "r²SCAN-D4": 12.47, "B2GP-PLYP-D3(BJ)": 12.48, "CCSD(T)": 12.51}], "agreement": {"margin": 0.05, "all methods": {"on_each_member's_sign": {"agree": 3, "disagree": 0}, "on_each_pair's_order": {"agree": 3, "disagree": 0}}, "PBE0-D3(BJ) against ωB97M-V": {"on_each_member's_sign": {"agree": 3, "disagree": 0}, "on_each_pair's_order": {"agree": 3, "disagree": 0}, "mean_difference": 0.0133, "mean_absolute_difference_as_percent_of_the_mean_size": 0.3, "mean_absolute_difference_in_changes_between_members_as_percent_of_their_mean_size": 8.4}, "r²SCAN-D4 against ωB97M-V": {"on_each_member's_sign": {"agree": 3, "disagree": 0}, "on_each_pair's_order": {"agree": 3, "disagree": 0}, "mean_difference": 0.143, "mean_absolute_difference_as_percent_of_the_mean_size": 1.2, "mean_absolute_difference_in_changes_between_members_as_percent_of_their_mean_size": 20.2}, "B2GP-PLYP-D3(BJ) against ωB97M-V": {"on_each_member's_sign": {"agree": 3, "disagree": 0}, "on_each_pair's_order": {"agree": 3, "disagree": 0}, "mean_difference": 0.0633, "mean_absolute_difference_as_percent_of_the_mean_size": 0.5, "mean_absolute_difference_in_changes_between_members_as_percent_of_their_mean_size": 3.4}, "CCSD(T) against ωB97M-V": {"on_each_member's_sign": {"agree": 3, "disagree": 0}, "on_each_pair's_order": {"agree": 3, "disagree": 0}, "mean_difference": 0.16, "mean_absolute_difference_as_percent_of_the_mean_size": 1.3, "mean_absolute_difference_in_changes_between_members_as_percent_of_their_mean_size": 11.8}}}, {"quantity": "the threshold at 0 K of dissociative attachment, with the electron on what remains, in eV", "methods_and_checks": ["A threshold is the least energy that an electron has to bring for the parts at rest, with no barrier or resonance calculated, and a negative one means that the step gives out energy. Single points in PySCF, in a triple-zeta basis with diffuse functions (quadruple zeta for CCSD(T)), on ωB97X-D3(BJ) structures, with a shared spin–orbit shift and, unless the value is vertical, zero-point energy. A member may never have been made. Each ion has the lowest form that any start reached. Other isomers weren't searched for, and may lie lower. Thresholds of attachment aren't checked against measurements."], "members": [{"member": "e⁻ + TiMeCl → TiMe⁻ + Cl", "ωB97M-V": 4.23, "PBE0-D3(BJ)": 4.28, "r²SCAN-D4": 4.39, "B2GP-PLYP-D3(BJ)": 4.28, "CCSD(T)": 4.18}, {"member": "e⁻ + TiMeCl2 → TiMeCl⁻ + Cl", "note": "The methods disagree on the spin of TiMeCl⁻: the quartet is lower in PBE0-D3(BJ) and r²SCAN-D4, by up to 0.11 eV. The relaxed TiMeCl⁻ is taken as the doublet in every method. In the reference determinant of CCSD(T), TiMeCl⁻ is a mixture of spins (⟨S²⟩ is 1.09, against 0.75 for a pure doublet), which makes CCSD(T) and B2GP-PLYP-D3(BJ) less sure.", "ωB97M-V": 3.75, "PBE0-D3(BJ)": 3.97, "r²SCAN-D4": 4.16, "B2GP-PLYP-D3(BJ)": 4.06, "CCSD(T)": 3.89}, {"member": "e⁻ + TiMeCl3 → TiMeCl2⁻ + Cl", "note": "ωB97M-V is 0.47 eV from CCSD(T) for this value, so the main value is unsure. CCSD(T) is unsure, since its triples move it by 0.76 eV for this value.", "ωB97M-V": 2.41, "PBE0-D3(BJ)": 2.64, "r²SCAN-D4": 3.1, "B2GP-PLYP-D3(BJ)": 2.86, "CCSD(T)": 2.88}], "agreement": {"margin": 0.05, "all methods": {"on_each_member's_sign": {"agree": 3, "disagree": 0}, "on_each_pair's_order": {"agree": 3, "disagree": 0}}, "PBE0-D3(BJ) against ωB97M-V": {"on_each_member's_sign": {"agree": 3, "disagree": 0}, "on_each_pair's_order": {"agree": 3, "disagree": 0}, "mean_difference": 0.167, "mean_absolute_difference_as_percent_of_the_mean_size": 4.8, "mean_absolute_difference_in_changes_between_members_as_percent_of_their_mean_size": 9.9}, "r²SCAN-D4 against ωB97M-V": {"on_each_member's_sign": {"agree": 3, "disagree": 0}, "on_each_pair's_order": {"agree": 3, "disagree": 0}, "mean_difference": 0.42, "mean_absolute_difference_as_percent_of_the_mean_size": 12.1, "mean_absolute_difference_in_changes_between_members_as_percent_of_their_mean_size": 29.1}, "B2GP-PLYP-D3(BJ) against ωB97M-V": {"on_each_member's_sign": {"agree": 3, "disagree": 0}, "on_each_pair's_order": {"agree": 3, "disagree": 0}, "mean_difference": 0.27, "mean_absolute_difference_as_percent_of_the_mean_size": 7.8, "mean_absolute_difference_in_changes_between_members_as_percent_of_their_mean_size": 22.0}, "CCSD(T) against ωB97M-V": {"on_each_member's_sign": {"agree": 3, "disagree": 0}, "on_each_pair's_order": {"agree": 3, "disagree": 0}, "mean_difference": 0.187, "mean_absolute_difference_as_percent_of_the_mean_size": 6.4, "mean_absolute_difference_in_changes_between_members_as_percent_of_their_mean_size": 28.6}}}]}